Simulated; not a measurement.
{"formula": "Tl2Pt2O7", "space_group": "Fd-3m", "property": "Seebeck coefficient against doping and temperature", "of": {"carriers": "electrons"}, "method": {"name": "Boltzmann equation at a constant relaxation time, on r²SCAN's bands with spin–orbit coupling", "program": "The DFT code and BoltzTraP2 26.3.1", "known_error": "In our tests on 18 doped crystals with gaps under 1 eV in r²SCAN, it missed 76 measured coefficients by 24 μV/K in the median, and nine in ten by under 100."}, "notes": ["BoltzTraP2 interpolated the bands from 27 k-points that symmetry leaves distinct, and misses further points near the edges by about 1 meV.", "Each mass is that of one parabolic band with as many electrons and the same conductivity or Seebeck coefficient. Those are of the electrons alone, and count the undoped crystal's own among them.", "While one sign of carrier conducts, the coefficient depends on how the relaxation time changes with energy, and not on its length. The second set of values has scattering in proportion to the density of states, which in doped crystals missed measurements by more, nearly always falling short, and sometimes had the wrong sign.", "The highest power factor is sought among the dopings of 10¹⁷ to 10²¹ per cm³ that give the coefficient the carriers' own sign, and leave the Fermi level within 0.5 eV of the gap.", "Doping only moves the Fermi level in the static crystal's bands, which is crude at 10²¹ per cm³. Phonon drag and polarons are left out, and whether the crystal can be so doped or so heated isn't calculated.", "The remaining notes are on the crystal's structure and ground state.", "With spin–orbit coupling a gap in r²SCAN is usually too narrow, so it needn't be nearer the real one than the gap without."], "caution": "Some of these results are doubtful; see the notes after them.", "structure": {"origin_choice": 2, "cell": {"a": 10.188}, "sites": [["Tl", "16c", 0, 0, 0], ["Pt", "16d", 0.5, 0.5, 0.5], ["O", "8a", 0.125, 0.125, 0.125], ["O", "48f", 0.4153, 0.125, 0.125]], "relaxed_in": "r²SCAN", "starting_structure": "a calculated one from the Materials Project"}, "values": {"net_doping_per_cm3": [1e+18, 1e+19, 1e+20, 1e+21], "seebeck_coefficient_microvolt_per_K": {"300 K": [-403, -212, -70, null], "600 K": [-496, -300, -128, null], "900 K": [-470, -355, -174, null]}, "seebeck_coefficient_with_scattering_by_density_of_states_microvolt_per_K": {"300 K": [-349, -164, -38, null], "600 K": [-439, -245, -79, null], "900 K": [-463, -295, -115, null]}, "conductivity_over_relaxation_time_1e18_per_ohm_m_s": {"300 K": [0.054, 0.53, 4.8, null], "600 K": [0.05, 0.49, 4.5, null], "900 K": [0.059, 0.45, 4.2, null]}, "undoped_seebeck_coefficient_microvolt_per_K": {"600 K": -414, "900 K": -313}, "undoped_seebeck_coefficient_with_scattering_by_density_of_states_microvolt_per_K": {"600 K": -698, "900 K": -488}, "undoped_conductivity_over_relaxation_time_1e18_per_ohm_m_s": {"600 K": 0.001, "900 K": 0.031}, "undoped_carriers_of_each_sign_per_cm3": {"600 K": 1.6e+16, "900 K": 5.3e+17}, "fermi_level_above_the_conduction_band_bottom_eV": {"300 K": [-0.06, 0.01, 0.14, null], "600 K": [-0.17, -0.04, 0.13, null], "900 K": [-0.29, -0.12, 0.09, null]}, "conductivity_mass_in_electron_masses": {"300 K": [0.52, 0.53, 0.59, null], "600 K": [0.57, 0.57, 0.62, null], "900 K": [0.62, 0.62, 0.67, null]}, "seebeck_mass_in_electron_masses": {"300 K": [0.49, 0.5, 0.52, null], "600 K": [0.51, 0.51, 0.53, null], "900 K": [0.53, 0.53, 0.55, null]}, "highest_power_factor_over_relaxation_time_1e10_W_per_m_K2_s": {"300 K": 2.8, "600 K": 7.5, "900 K": 13}, "doping_at_that_power_factor_per_cm3": {"300 K": 3e+19, "600 K": 9e+19, "900 K": 2e+20}, "seebeck_coefficient_at_that_power_factor_microvolt_per_K": {"300 K": -133, "600 K": -138, "900 K": -138}, "gap_of_these_bands_eV": 0.85}, "ground_state": {"method": "r²SCAN", "program": "dft", "energy_above_hull_meV_per_atom": 0, "magnetic_order": "none"}, "notes_on_the_results": {"notes": ["The undoped crystal's own electrons and holes change the coefficient by 10 μV/K or more up to 10¹⁸ per cm³ at 900 K, and the second set's often at heavier doping and lower temperature too. Those values hang on the gap, and on giving electrons and holes the same relaxation time. r²SCAN usually makes a gap too narrow. HSE06 gives these bands a gap of 1.70 eV.", "The bands have a gap of 0.85 eV, against a gap of 1.06 eV without spin–orbit coupling.", "Within 0.3 eV of their bottom, the conduction bands have minima at Γ (one valley).", "The undoped values hang on the gap, and the coefficient above all on the assumption that electrons and holes have the same relaxation time. At 600 K they hold only for a perfect crystal, since a real one's defects can outnumber so few carriers. At 300 K the gap is too wide for the sums to give them.", "A null Seebeck coefficient at one doping is where the Fermi level would lie over 0.5 eV beyond the gap, which wasn't calculated.", "The remaining notes are on the crystal's structure and ground state.", "In our tests on compounds of Rh, Ir, Pd, Pt or Au with oxygen or a halogen, so narrow a gap in r²SCAN was typically 45 to 65% narrower than HSE06's, which may itself be too wide."]}, "run_times": {"this_property": ["r²SCAN+SOC single point with band energies, 3 runs (22 atoms, 4×4×4 k-mesh): from 7 s (bands at 7 k-points) to 19 s (bands at 34 k-points) on 16 vCPUs (AMD EPYC), summing to 38 s.", "BoltzTraP2, band interpolation and Boltzmann transport (22 atoms, 9 bands, 27 irreducible k-points): 6 s on 4 vCPUs (AMD EPYC).", "BoltzTraP2, band interpolation and search for valleys (22 atoms, 9 bands, 27 irreducible k-points): 3 s on 4 vCPUs (AMD EPYC).", "Together these used 11 vCPU-minutes."]}}